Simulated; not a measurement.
{"formula": "C16H10", "space_group": "P2_1/c", "property": "electric field gradients and quadrupole couplings", "method": {"name": "r²SCAN+rVV10", "program": "dft", "known_error": "In our tests on 74 crystals, 83 quadrupole couplings of various elements lay typically 10% from the measured ones, and within 25% four times in five, though small ones can be far off."}, "notes": ["The gradients are for atoms at rest. Vzz is the tensor's principal value of largest size. A coupling is the size of eQVzz/h, for the isotope's tabulated quadrupole moment Q (Stone, IAEA, INDC(NDS)-0833, 2021). A site's number counts its element's sites in the structure's order.", "Our tests had no ²H. Where water or a CH₃, NH₃ or NH₄ group turns, a measured coupling is an average, and can be far smaller.", "The remaining notes are on the crystal's structure and ground state.", "In a crystal of molecules, the gap in r²SCAN+rVV10 was typically 35 to 45% narrower than by G₀W₀ in our tests."], "caution": "Some of these results are doubtful; see the notes after them.", "values": {"sites": {"C1": {"Vzz_1e21_V_per_m2": 3.15, "asymmetry": 0.02}, "C2": {"Vzz_1e21_V_per_m2": 2.9, "asymmetry": 0.24}, "C3": {"Vzz_1e21_V_per_m2": -1.94, "asymmetry": 0.91}, "C4": {"Vzz_1e21_V_per_m2": 2.83, "asymmetry": 0.26}, "C5": {"Vzz_1e21_V_per_m2": 3.06, "asymmetry": 0.17}, "C6": {"Vzz_1e21_V_per_m2": 2.98, "asymmetry": 0.12}, "C7": {"Vzz_1e21_V_per_m2": -2.45, "asymmetry": 0.02}, "C8": {"Vzz_1e21_V_per_m2": -1.4, "asymmetry": 0.08}, "H1": {"Vzz_1e21_V_per_m2": 2.85, "asymmetry": 0.05, "Vzz_axis": "towards a neighbouring C", "isotope": "2H", "quadrupole_coupling_size_MHz": 0.197, "highest_NQR_line_MHz": 0.151}, "H2": {"Vzz_1e21_V_per_m2": 2.85, "asymmetry": 0.07, "Vzz_axis": "towards a neighbouring C", "isotope": "2H", "quadrupole_coupling_size_MHz": 0.197, "highest_NQR_line_MHz": 0.151}, "H3": {"Vzz_1e21_V_per_m2": 2.87, "asymmetry": 0.06, "Vzz_axis": "towards a neighbouring C", "isotope": "2H", "quadrupole_coupling_size_MHz": 0.199, "highest_NQR_line_MHz": 0.152}, "H4": {"Vzz_1e21_V_per_m2": 2.9, "asymmetry": 0.06, "Vzz_axis": "towards a neighbouring C", "isotope": "2H", "quadrupole_coupling_size_MHz": 0.2, "highest_NQR_line_MHz": 0.153}, "H5": {"Vzz_1e21_V_per_m2": 2.89, "asymmetry": 0.06, "Vzz_axis": "towards a neighbouring C", "isotope": "2H", "quadrupole_coupling_size_MHz": 0.2, "highest_NQR_line_MHz": 0.153}}}, "structure": {"cell": {"a": 6.471, "b": 5.932, "c": 14.202, "beta": 102.69}, "sites": [["C", "4e", 0.0013, 0.2149, 0.1656], ["C", "4e", 0.0962, 0.7112, 0.6037], ["C", "4e", 0.1163, 0.1453, 0.9067], ["C", "4e", 0.1618, 0.5706, 0.3757], ["C", "4e", 0.2113, 0.1478, 0.1761], ["C", "4e", 0.2577, 0.565, 0.6449], ["C", "4e", 0.2811, 0.2052, 0.4471], ["C", "4e", 0.4225, 0.0728, 0.4809], ["H", "4e", 0.0359, 0.6195, 0.8105], ["H", "4e", 0.1321, 0.624, 0.0785], ["H", "4e", 0.3252, 0.6241, 0.3854], ["H", "4e", 0.3384, 0.2623, 0.2076], ["H", "4e", 0.4205, 0.6178, 0.6512]], "relaxed_in": "r²SCAN+rVV10", "starting_structure": "a measured one from the Crystallography Open Database"}, "ground_state": {"method": "r²SCAN+rVV10", "program": "dft", "energy_above_hull_meV_per_atom": 300, "magnetic_order": "none"}, "notes_on_the_results": {"notes": ["Where the asymmetry is near 1, Vzz's sign and axis say little."]}, "run_times": {"this_property": ["r²SCAN+rVV10 single point with electric field gradients (52 atoms, 80 k-points): 14 s on 16 vCPUs (AMD EPYC)."]}}